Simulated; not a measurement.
{"formula": "Sc3Pt4Ge4", "space_group": "Immm", "property": "plasma frequency and Fermi velocity", "method": {"name": "r²SCAN", "program": "The DFT code and BoltzTraP2 26.3.1", "known_error": "In our tests on 28 metals, its plasma frequencies missed the measured ones by 13% in the median and were mostly too high, most of all in the magnets Fe and FeSn, at 1.7 and 2.6 times the measured."}, "notes": ["BoltzTraP2 interpolated the bands from 3449 irreducible k-points. The sums over the Fermi surface are at 300 K, without spin–orbit coupling. The plasma frequency is Drude's, unscreened. All electrons are taken to have one mean free path λ, which isn't calculated. Correlations that make electrons heavier are left out."], "values": {"plasma_frequency_eV": 2.82, "rms_fermi_velocity_1e5_m_per_s": 3.94, "resistivity_times_mean_free_path_1e-16_ohm_m2": 26.8, "lowest_plasma_frequency_eV": 2.08, "highest_plasma_frequency_eV": 3.48, "resistivity_times_mean_free_path_along_best_axis_1e-16_ohm_m2": 20.0, "resistivity_times_mean_free_path_along_worst_axis_1e-16_ohm_m2": 40.4}, "structure": {"cell": {"a": 4.02, "b": 7.001, "c": 13.404}, "sites": [["Sc", "2a", 0, 0, 0], ["Sc", "4j", 0.5, 0, 0.3767], ["Pt", "8l", 0, 0.2963, 0.3278], ["Ge", "4h", 0, 0.1839, 0.5], ["Ge", "4i", 0, 0, 0.2206]], "relaxed_in": "r²SCAN", "starting_structure": "a calculated one from the Alexandria database"}, "ground_state": {"method": "r²SCAN", "program": "dft", "energy_above_hull_meV_per_atom": 57, "magnetic_order": "none"}, "notes_on_the_results": {"notes": ["The plasma frequency is 3.48 eV along a, 2.72 along c and 2.08 along b, with a root mean square of 2.82. On their own k-mesh, these sums have 0.34 states per eV and atom at the Fermi level.", "The resistivity times λ is 20.0 × 10⁻¹⁶ Ω m² along a, 27.0 along c and 40.4 along b, with a harmonic mean of 26.8."]}, "run_times": {"this_property": ["r²SCAN single point with band energies, 11 runs (11 atoms, 240 k-points): from 10 s (bands at 77 k-points) to 33 s (bands at 1,150 k-points) on 16 vCPUs (AMD EPYC), summing to 4.3 min.", "BoltzTraP2, band interpolation and Boltzmann transport, 4 runs (11 atoms, 6 bands): from 5 s (77 irreducible k-points) to 12 s (1,272 irreducible k-points) on 4 vCPUs (AMD EPYC), summing to 28 s.", "BoltzTraP2, band interpolation and Boltzmann transport (11 atoms, 6 bands, 3,449 irreducible k-points): 63 s on 32 vCPUs (AMD EPYC).", "Together these used 1.7 vCPU-hours."]}}